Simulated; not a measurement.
{"formula": "BaLa2Fe2O7", "space_group": "I4/mmm", "property": "lattice thermal conductivity", "of": {"temperature_K": 300}, "method": {"name": "harmonic phonons by finite displacements in r²SCAN+U", "program": "Our DFT code for the forces and phonopy 4.13 for the interpolation, with our own scripts for the force constants and sums", "known_error": "In our tests of r²SCAN, 11 of 136 crystals with a measured structure had an imaginary mode, and in 7 crystals whose lowest mode was at 20i to 73i cm⁻¹, VASP's lay within 9 cm⁻¹ of it."}, "notes": ["Its magnetic state has less symmetry than its space group, as has any distortion that comes with it, which can split modes, and where it makes two kinds of one named point, the softer is listed.", "Wavevectors q are in the reciprocal axes of the conventional cell.", "The remaining notes are on the crystal's structure and ground state.", "In our tests on oxides, the gap in r²SCAN with a U missed measured ones by 0.5 eV on average, and was about as often too wide as too narrow.", "r²SCAN+U can choose the wrong magnetic order, or give one to a crystal that really has none."], "caution": "Some of these results are doubtful; see the notes after them.", "values": {"conductivity_W_per_m_K": null}, "structure": {"cell": {"a": 3.945, "c": 20.737}, "sites": [["Ba", "2a", 0, 0, 0], ["La", "4e", 0, 0, 0.1821], ["Fe", "4e", 0, 0, 0.4043], ["O", "2b", 0, 0, 0.5], ["O", "4e", 0, 0, 0.2946], ["O", "8g", 0, 0.5, 0.1055]], "relaxed_in": "r²SCAN+U (U = 2.5 eV on Fe)", "starting_structure": "a calculated one from the Materials Project"}, "ground_state": {"method": "r²SCAN+U", "program": "our DFT code", "energy_above_hull_meV_per_atom": 0, "magnetic_order": "antiferromagnetic"}, "notes_on_the_results": {"notes": ["No conductivity was calculated, since the Boltzmann equation needs every phonon to be real.", "There are imaginary modes at 2 of the 5 wavevectors that were calculated. The lowest calculated mode is 67i cm⁻¹ at q = (1/2, 1/2, 0). It has 64% of its kinetic energy on O and 34% on La, and moves the atoms mostly perpendicular to c. O moves furthest. So the crystal would distort at 0 K, unless zero-point motion prevents it. Heat can make such a structure stable, which harmonic phonons can't show."]}, "run_times": {"this_property": ["Our DFT code, r²SCAN+U single point, 54 runs (spin-polarised): from 11 s (24 atoms, 60 k-points) to 74 s (48 atoms, 30 k-points) on 16 vCPUs, summing to 40 min.", "Our DFT code, PBEsol+U single point (24 atoms, 32 k-points, spin-polarised): 19 s on 4 vCPUs (AMD EPYC).", "Our DFT code, PBEsol+U single point (24 atoms, 128 k-points, spin-polarised): 14 s on 16 vCPUs (AMD EPYC).", "Our DFT code, PBEsol+U relaxation (24 atoms, 32 k-points, spin-polarised, 6 steps): 17 s on 16 vCPUs (AMD EPYC).", "Our DFT code, PBEsol+U single point with band energies, 3 runs (24 atoms, 128 k-points, spin-polarised): from 17 s (bands at 10 k-points) to 25 s (bands at 57 k-points) on 16 vCPUs (AMD EPYC), summing to 61 s.", "Our DFT code, PBEsol+U DFPT permittivity and Born charges with their ground state (24 atoms, 48 k-points, 192-point k-mesh for the field's response in a reduced basis, spin-polarised): 8.8 min on 16 vCPUs (AMD EPYC).", "phonopy, phonon spectrum and thermal properties from given force constants (12 atoms): 3 s on 4 vCPUs (AMD EPYC).", "phonopy, phonon density of states from given force constants (12 atoms): 2 s on 4 vCPUs (AMD EPYC).", "Together these used 13 vCPU-hours."]}}